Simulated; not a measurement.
{"material": "amorphous SiO₂/largely crystalline HfO₂ with an oxide layer of Ag, at 10.9×10¹⁴ cations/cm²", "family": "thinner and thicker dipole layers between amorphous silica and largely crystalline hafnia", "design": {"dopant": "Ag", "codopant": null, "share": 50, "cations": 12}, "added_cations_1e14_per_cm2": {"Ag": 10.88}, "method": "Learned potentials made this structure. NEP89 quenched the two films, and PET-MAD relaxed them, and then, with every mass set to 25 u, melted the middle of the stack at 5000 K, held it at 3200 K for 4.5 ps, cooled it to 1400 K in 9 ps and then to 100 K, and relaxed it. r²SCAN at 500 eV (PAW, Γ point, dipole correction) then relaxed it for up to 12 steps, towards 0.12 eV/Å. Atoms tagged 0 stayed where the potentials put them, and those tagged 2 moved as one body. The undoped stacks' and crystalline oxides' values were calculated beforehand in the DFT code, with the same PAW files. A threshold shift is the vacuum step of a blank, which is the same stack with a layer of HfO₂, less this stack's. The blank's layer has as many cations as this one. What HSE06 adds to the blank is taken from a blank with eight. No cell was tested for whether bonds still join the silica to the hafnia.", "check_against_measurements": "At this dose the method failed its check. With La, Al and Y, mean shifts from the blank were 0.37 V off, where predicting no shift gives 0.29, though the three came out in the measured order. From the stack with no layer, which wasn't the check's zero, they were 0.20 V off. The measured values were interpolated or scaled from other doses, and the other elements and quantities are unchecked at this one. No measured shift was compared for Ag.", "limits": "There is no silicon channel, gate metal or fixed charge, and the layer was put at the interface by hand. The potentials have no explicit long-range electrostatics. PET-MAD's energies favour large dipoles more than r²SCAN's do, so it probably exaggerates differences between layers. The slab's free faces can set its gap. The melt's height is fixed by an assumed volume for each oxide, which the added thickness mostly repeats.", "note": "This is one small glass. Its step scatters from glass to glass by 0.6 to 1.2 V, depending on the layer, so only the mean of many is a prediction. A state's shares are as the DFT code divides it among the atoms, and another division would give other shares.", "zero_of_the_shifts": "The blank only adds HfO₂ to HfO₂, which should shift nothing, yet its vacuum step lies 0.41 ± 0.05 V from that of the stack with no layer, for an unknown cause. So the zero of these shifts is unsure by about that much, and those from the blank were mostly more negative than the measured ones.", "threshold_shift_of_all_cells_V": {"mean": -1.134, "standard_error": 0.082, "cells": 111, "mean_from_the_stack_with_no_layer": -0.73}, "left_out_of_the_mean_because": "the gap was under 0.2 eV", "r2SCAN": {"vacuum_step_hafnia_less_silica_eV": -1.206, "slab_gap_eV": 0.073, "highest_filled_state_shares": {"O": 0.93, "Si": 0.06, "Hf": 0.0, "Ag": 0.01}, "lowest_empty_state_shares": {"O": 0.36, "Si": 0.01, "Hf": 0.03, "Ag": 0.6}, "threshold_shift_V": -0.685, "largest_force_left_eV_per_angstrom": 0.316, "dopants": {"Ag": {"effective_coordination_number": 2.97, "oxygen_bond_angstrom": 2.331, "share_of_its_oxygens_on_Si": 0.46, "share_of_its_oxygens_on_Hf": 0.62}}, "Si_O_Si_bridges": 43, "oxygens_on_one_Si": 10, "O_O_bonds": 0}, "structure_from_the_learned_potentials": {"cell_angstrom": [10.5, 10.5, 29.0], "elements": "O Si O O O O O O Si Si O O O Si O O O Si O O Si O O O Si Si O Si Si Si Si O O O O O O Si Si O Si O Si O O O O O Si Si O O O Si O O O Si O O Si O Si O O Si Si O O O O O Hf O O O Hf O O O O O O O O O Hf O Hf O O O O O O O Hf O O O O O Hf O Hf O O O Hf O Hf Hf Hf O O O Hf O Hf Hf O O O Hf Hf O Hf O Hf O O Hf O O O Hf O Hf Hf Hf O Hf O O O Ag Ag O Ag Ag Ag Ag Ag Ag Ag Ag O Ag O O O Ag", "tags": "110000110001111101010001101100011000100010010101110001001001010101101000212111222211222212122122111221111212222212121111211221222122111112122111111111111111111111", "positions_angstrom": [[9.88, 4.077, 11.94], [0.696, 1.251, 9.045], [7.84, 9.416, 5.491], [8.157, 5.403, 7.28], [1.144, 0.239, 5.738], [3.814, 4.537, 5.478], [6.622, 0.973, 9.617], [7.91, 1.093, 7.114], [5.002, 1.686, 6.013], [2.759, 5.348, 6.441], [5.724, 2.92, 5.267], [5.819, 3.028, 10.991], [2.687, 0.228, 12.584], [8.608, 8.574, 14.351], [7.62, 5.574, 11.405], [5.26, 5.202, 12.365], [7.448, 3.324, 8.789], [9.211, 5.388, 11.158], [1.737, 1.59, 7.86], [5.919, 7.657, 11.435], [8.158, 5.497, 5.653], [0.932, 2.723, 5.54], [3.029, 6.828, 5.859], [9.355, 5.079, 9.577], [9.919, 8.334, 11.599], [9.995, 9.21, 8.543], [9.604, 8.679, 10.033], [9.926, 2.551, 11.324], [6.322, 9.556, 6.057], [4.019, 7.942, 6.475], [8.679, 4.283, 8.331], [5.418, 5.682, 9.781], [0.764, 9.165, 11.953], [1.177, 5.092, 6.34], [6.14, 9.698, 7.675], [0.122, 8.522, 5.495], [0.202, 1.397, 12.209], [4.744, 5.787, 8.337], [5.435, 4.437, 5.722], [9.903, 0.354, 8.593], [6.053, 6.077, 11.26], [5.652, 0.36, 5.397], [0.051, 3.935, 6.118], [5.934, 2.941, 13.667], [9.838, 3.474, 7.512], [8.342, 2.21, 11.153], [8.956, 8.503, 7.531], [1.581, 0.435, 10.173], [1.307, 0.192, 11.771], [7.078, 2.453, 10.152], [4.578, 7.365, 7.912], [5.369, 8.294, 5.643], [9.338, 4.465, 5.164], [5.69, 8.515, 15.267], [8.583, 6.984, 5.253], [2.973, 9.179, 6.384], [0.146, 2.542, 9.874], [1.333, 9.26, 6.342], [5.412, 1.902, 7.559], [3.576, 3.105, 12.462], [9.041, 8.372, 5.909], [4.674, 9.51, 14.453], [1.845, 1.586, 6.24], [10.022, 6.705, 11.642], [5.596, 4.886, 7.284], [5.106, 3.572, 12.436], [6.647, 0.865, 7.961], [3.397, 1.702, 5.83], [8.988, 9.712, 15.482], [3.217, 5.222, 8.024], [0.969, 8.95, 7.898], [6.674, 5.241, 5.023], [6.516, 7.78, 23.55], [0.65, 6.477, 16.793], [10.472, 6.042, 23.924], [1.044, 4.778, 19.149], [7.734, 10.364, 17.216], [9.483, 2.443, 20.289], [2.414, 9.538, 23.971], [5.219, 9.53, 23.92], [2.733, 4.283, 22.147], [0.013, 4.294, 21.96], [3.959, 9.543, 20.267], [7.622, 1.582, 16.191], [2.415, 6.032, 23.965], [7.989, 0.784, 22.159], [6.515, 0.781, 23.547], [7.661, 9.534, 23.977], [9.59, 4.309, 19.533], [0.02, 0.785, 21.964], [5.038, 7.067, 15.522], [10.465, 2.545, 23.914], [2.738, 0.783, 22.156], [9.639, 0.335, 17.879], [5.27, 7.775, 21.962], [7.991, 7.788, 22.166], [5.036, 5.41, 16.614], [5.301, 3.671, 17.95], [8.895, 8.838, 12.748], [5.262, 4.28, 21.954], [2.409, 2.537, 23.966], [8.615, 8.256, 17.848], [5.196, 0.687, 19.67], [0.932, 8.196, 18.648], [10.37, 8.326, 16.805], [0.021, 7.799, 21.971], [1.531, 0.545, 19.437], [7.985, 4.289, 22.154], [3.853, 6.032, 22.437], [7.656, 2.534, 23.965], [9.103, 6.038, 22.45], [1.265, 4.286, 23.544], [1.95, 6.358, 18.269], [5.268, 0.776, 21.959], [6.18, 9.311, 16.579], [5.218, 6.026, 23.916], [4.971, 7.697, 19.746], [6.46, 9.099, 19.492], [2.49, 9.637, 18.399], [8.101, 7.819, 19.75], [5.214, 2.533, 23.913], [9.115, 9.493, 20.368], [1.508, 9.605, 16.586], [1.271, 7.788, 23.554], [1.266, 0.787, 23.548], [3.926, 5.946, 20.305], [3.854, 9.533, 22.442], [7.661, 6.031, 23.975], [9.098, 2.538, 22.44], [5.542, 6.257, 18.243], [10.471, 9.546, 23.935], [3.849, 2.534, 22.436], [4.414, 2.504, 20.265], [9.264, 3.792, 17.616], [6.618, 6.463, 20.293], [7.296, 3.105, 17.512], [3.996, 0.534, 18.088], [6.511, 4.282, 23.542], [10.144, 0.618, 19.781], [9.107, 9.538, 22.454], [2.739, 7.786, 22.159], [5.605, 4.671, 19.777], [6.828, 4.48, 16.077], [9.205, 6.15, 20.244], [6.853, 1.194, 18.607], [8.068, 2.776, 14.32], [6.07, 8.719, 9.623], [9.579, 7.406, 14.95], [5.303, 1.009, 14.167], [4.431, 9.063, 12.226], [0.549, 1.382, 16.29], [8.469, 5.685, 15.552], [0.966, 4.038, 16.348], [2.525, 3.278, 19.541], [3.185, 2.245, 16.879], [4.18, 1.166, 11.102], [7.031, 8.245, 14.354], [2.59, 10.491, 14.888], [3.086, 5.2, 17.028], [7.449, 3.99, 19.409], [3.462, 7.834, 18.326], [2.368, 2.713, 14.259]]}, "structure_after_r2SCAN": {"cell_angstrom": [10.5, 10.5, 29.0], "elements": "O Si O O O O O O Si Si O O O Si O O O Si O O Si O O O Si Si O Si Si Si Si O O O O O O Si Si O Si O Si O O O O O Si Si O O O Si O O O Si O O Si O Si O O Si Si O O O O O Hf O O O Hf O O O O O O O O O Hf O Hf O O O O O O O Hf O O O O O Hf O Hf O O O Hf O Hf Hf Hf O O O Hf O Hf Hf O O O Hf Hf O Hf O Hf O O Hf O O O Hf O Hf Hf Hf O Hf O O O Ag Ag O Ag Ag Ag Ag Ag Ag Ag Ag O Ag O O O Ag", "tags": "110000110001111101010001101100011000100010010101110001001001010101101000212111222211222212122122111221111212222212121111211221222122111112122111111111111111111111", "positions_angstrom": [[9.888, 4.035, 11.933], [0.692, 1.245, 9.02], [7.84, 9.416, 5.491], [8.157, 5.403, 7.28], [1.144, 0.239, 5.738], [3.814, 4.537, 5.478], [6.546, 1.024, 9.638], [7.922, 1.083, 7.162], [5.002, 1.686, 6.013], [2.759, 5.348, 6.441], [5.724, 2.92, 5.267], [6.08, 3.004, 11.281], [2.817, 0.246, 12.379], [8.668, 8.32, 14.024], [7.645, 5.572, 11.449], [5.178, 5.215, 12.272], [7.448, 3.324, 8.789], [9.232, 5.36, 11.16], [1.737, 1.59, 7.86], [5.956, 7.652, 11.379], [8.158, 5.497, 5.653], [0.932, 2.723, 5.54], [3.029, 6.828, 5.859], [9.348, 5.054, 9.583], [10.029, 8.266, 11.507], [9.995, 9.21, 8.543], [9.676, 8.611, 9.982], [10.006, 2.523, 11.308], [6.322, 9.556, 6.057], [4.019, 7.942, 6.475], [8.679, 4.283, 8.331], [5.468, 5.638, 9.753], [0.858, 9.117, 11.912], [1.177, 5.092, 6.34], [6.14, 9.698, 7.675], [0.122, 8.522, 5.495], [0.302, 1.361, 12.176], [4.744, 5.787, 8.337], [5.435, 4.437, 5.722], [9.903, 0.354, 8.593], [6.074, 6.074, 11.231], [5.652, 0.36, 5.397], [0.051, 3.935, 6.118], [5.206, 3.212, 13.956], [9.838, 3.474, 7.512], [8.442, 2.094, 11.117], [8.956, 8.503, 7.531], [1.599, 0.385, 10.093], [1.368, 0.151, 11.684], [7.135, 2.45, 10.182], [4.578, 7.365, 7.912], [5.369, 8.294, 5.643], [9.338, 4.465, 5.164], [5.76, 8.118, 14.842], [8.583, 6.984, 5.253], [2.973, 9.179, 6.384], [0.22, 2.549, 9.866], [1.333, 9.26, 6.342], [5.412, 1.902, 7.559], [3.497, 3.042, 11.915], [9.041, 8.372, 5.909], [4.812, 9.231, 14.123], [1.845, 1.586, 6.24], [10.126, 6.644, 11.579], [5.596, 4.886, 7.284], [4.924, 3.606, 12.366], [6.646, 0.867, 7.973], [3.397, 1.702, 5.83], [9.06, 9.415, 15.152], [3.217, 5.222, 8.024], [0.969, 8.95, 7.898], [6.674, 5.241, 5.023], [6.81, 7.468, 22.902], [1.062, 6.295, 16.11], [10.766, 5.73, 23.275], [1.276, 4.565, 18.49], [7.818, 9.877, 16.862], [9.717, 2.142, 19.667], [2.708, 9.226, 23.322], [5.513, 9.217, 23.271], [3.027, 3.97, 21.498], [0.308, 3.981, 21.312], [4.225, 9.228, 19.58], [7.507, 1.078, 15.643], [2.709, 5.72, 23.316], [8.283, 0.471, 21.511], [6.809, 0.469, 22.898], [7.955, 9.222, 23.328], [9.862, 3.993, 18.935], [0.314, 0.472, 21.315], [5.108, 6.643, 14.976], [10.759, 2.233, 23.266], [3.033, 0.471, 21.507], [9.782, -0.012, 17.34], [5.564, 7.462, 21.313], [8.286, 7.475, 21.517], [5.292, 4.837, 15.773], [5.627, 3.209, 17.244], [8.897, 8.815, 12.495], [5.556, 3.967, 21.306], [2.703, 2.225, 23.317], [8.886, 7.851, 17.314], [5.419, 0.442, 19.09], [1.251, 7.87, 18.089], [10.606, 8.081, 16.286], [0.316, 7.487, 21.322], [1.779, 0.326, 18.81], [8.28, 3.977, 21.505], [4.147, 5.72, 21.789], [7.95, 2.222, 23.317], [9.398, 5.725, 21.801], [1.559, 3.974, 22.895], [2.29, 6.088, 17.623], [5.562, 0.464, 21.31], [6.281, 8.806, 16.209], [5.512, 5.713, 23.267], [5.265, 7.356, 18.989], [6.778, 8.813, 18.815], [2.793, 9.362, 17.885], [8.383, 7.482, 19.215], [5.508, 2.22, 23.264], [9.399, 9.185, 19.74], [1.703, 9.432, 16.107], [1.565, 7.475, 22.905], [1.56, 0.474, 22.9], [4.189, 5.656, 19.625], [4.149, 9.221, 21.794], [7.955, 5.718, 23.326], [9.393, 2.226, 21.792], [5.616, 5.731, 17.504], [10.765, 9.233, 23.286], [4.143, 2.221, 21.787], [4.644, 2.256, 19.602], [9.673, 3.231, 16.998], [6.856, 6.157, 19.506], [7.609, 2.68, 16.898], [4.216, 0.296, 17.447], [6.805, 3.97, 22.894], [10.389, 0.327, 19.195], [9.402, 9.226, 21.806], [3.034, 7.473, 21.51], [5.831, 4.318, 19.054], [7.272, 4.107, 15.474], [9.466, 5.817, 19.625], [7.118, 0.902, 18.153], [7.621, 2.356, 13.694], [6.179, 8.672, 9.565], [9.786, 7.206, 14.458], [5.251, 0.914, 14.486], [4.456, 9.2, 11.837], [0.699, 1.213, 15.986], [8.827, 5.385, 14.941], [1.02, 3.937, 15.857], [2.47, 2.826, 19.133], [3.482, 2.237, 16.588], [4.077, 1.3, 10.459], [7.154, 7.81, 14.018], [2.581, 10.147, 14.4], [3.284, 4.559, 16.299], [7.749, 3.74, 18.685], [3.755, 7.555, 17.592], [2.573, 2.409, 13.892]]}, "run_times": ["melt and quench of 2 cells with the learned potential PET-MAD, 64 runs (162 atoms): 2,714 to 6,648 s each on 4 vCPUs (AMD EPYC, Intel Xeon).", "r²SCAN relaxation, 126 runs (162 atoms): 126 to 1,139 s each on 16 vCPUs (AMD EPYC, Intel Xeon).", "HSE06 single point, 3 runs (162 atoms): 479 to 527 s each on 16 vCPUs (AMD EPYC)."]}